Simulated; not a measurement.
{"formula": "MoO3", "space_group": "Pnma", "property": "the optical frequencies, with the atoms that move in each", "method": {"name": "lattice dynamics at Γ, starting from the crystal as relaxed in PBE+D3", "program": "our DFT code", "run_in": "PBE+D3", "as_run": ["Our DFT code calculated the vibrations at Γ by perturbation theory in PBE+D3, for the relaxed crystal."], "in_general": "The harmonic frequencies at the zone centre of the primitive cell are calculated in the ground state's own method and magnetic order, for a metal or an insulator. They leave out the longitudinal shift, anharmonicity and the rest of the zone, so they can't show that a crystal is stable. Against 15 or more crystals' measurements, r²SCAN's and HSE06's highest frequency was typically 2 or 3% off, more if soft. Our DFT code gives the force constants, or VASP the forces on displaced atoms, from which our own scripts take them. The scripts impose the crystal's symmetry and the acoustic sum rule, and find the modes."}, "notes": ["Our DFT code calculated the vibrations at Γ by perturbation theory in PBE+D3, for the relaxed crystal."], "caution": "Some of these results are doubtful; see the notes after them.", "values": {"lowest_optical_vibration_at_Γ_in_cm⁻¹": 40, "highest_vibration_at_Γ_without_the_longitudinal_shift_in_cm⁻¹": 1030}, "structure": {"cell": {"a": 14.503, "b": 3.674, "c": 3.919}, "sites": [["Mo", "4c", 0.1043, 0.25, 0.0759], ["O", "4c", 0.0881, 0.25, 0.5197], ["O", "4c", 0.2195, 0.25, 0.0376], ["O", "4c", 0.4335, 0.25, 0.4994]], "relaxed_in": "PBE+D3", "starting_structure": "a measured one from the Crystallography Open Database"}, "notes_on_the_results": {"notes": ["Optical vibrations at Γ in cm⁻¹, each with the element that has the largest share of its kinetic energy: 40 (67% Mo), 47 (69% Mo), 52 (70% Mo), 67 (69% Mo), 84 (76% Mo), 93 (73% Mo), 107 (69% Mo), 111 (83% Mo), 111 (70% Mo), 182 (100% O), 198 (93% O), 208 (97% O), 211 (90% O), 217 (98% O), 231 (99% O), 235 (100% O), 245 (99% O), 255 (70% O), 267 (81% O), 278 (82% O), 283 (85% O), 321 (86% O), 322 (83% O), 326 (88% O), 327 (84% O), 336 (97% O), 347 (91% O), 350 (97% O), 351 (95% O), 396 (79% O), 440 (87% O), 441 (87% O), 442 (83% O), 520 (97% O), 520 (97% O), 606 (98% O), 606 (98% O), 754 (90% O), 758 (90% O), 759 (90% O), 760 (91% O), 983 (88% O), 1023 (85% O), 1025 (85% O), 1030 (85% O). In a polar crystal these are the transverse frequencies.", "Each element's frequency in cm⁻¹, if one of its atoms moved in every primitive cell, all in step, with the other atoms held, as a root mean square over sites and directions: Mo 311 and O 498. That leaves out the forces between an atom and its own copies, the nearest 3.7 Å away, so an atom that moved alone could be far faster. The root mean square of all the frequencies at Γ, with the three acoustic ones as zero, is 458 cm⁻¹."], "on_the_method": {"caveats": ["D3's coefficients change steeply with this crystal's size, which may have given it a false cell, energy, modulus or magnetic order."]}}, "run_times": {"this_calculation": ["Our DFT code, PBE+D3 DFPT Γ-point phonons with their ground state (16 atoms, 72 k-points): 42 s on 16 vCPUs (AMD EPYC)."]}}